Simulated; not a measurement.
{"formula": "Tl2CuBr4", "space_group": "P4/mmm", "property": "magnetic ground state among collinear orders", "method": {"name": "r²SCAN+rVV10", "program": "dft", "known_error": "On insulators without a U in our tests, it told rightly whether a magnet has a net moment or is an antiferromagnet in 124 of 135, missed measured ordered moments by 0.4 μB on average, and gave an order to 9 of 22 that really have none. Its competing phases and elements may have used any of our builds. Put on one zero, their energies agreed within 0.13 meV per atom in nine of ten, but about one magnetic run in fifty ended in another state."}, "notes": ["The moments are spins alone, and a site's is that within a sphere whose radius is about 0.4 of its atom's shortest bond.", "The values with spin–orbit coupling rest on a further run, with no atom moved and the spins started along c. All the others leave it out.", "r²SCAN binds monovalent Cu in halides too weakly against divalent Cu and the metal, by 0.3 to 0.5 eV for each Cu atom in our tests against measurement. So it makes the real CuCl, CuBr and CuI unstable, and halides with less Cu too stable.", "Without a U, the gap in r²SCAN+rVV10 of a compound with moments on an open d shell can be several times too narrow."], "caution": "Some of these results are doubtful; see the notes after them.", "values": {"magnetic_order": "antiferromagnetic", "kind_of_order_is_decided_in_this_method": true, "net_moment_μB_per_formula_unit": 0.0, "site_moments_μB": {"Cu": [0.46, -0.46], "Br": [0.08, -0.08]}, "with_spin_orbit": {"sizes_of_spin_moments_μB": {"Cu": 0.46}}, "without_it_on_the_same_k_points": {"sizes_of_spin_moments_μB": {"Cu": 0.46}}, "list_of_orders": [{"order": "the ground state's order (spins opposed in all of the Cu–Cu pairs at 4.22 Å and all at 7.45 Å)", "energy_meV_per_magnetic_atom": -26}, {"order": "spins opposed in none of the Cu–Cu pairs at 4.22 Å and all at 7.45 Å", "energy_meV_per_magnetic_atom": -25}, {"order": "spins opposed in all of the Cu–Cu pairs at 4.22 Å and half at 7.45 Å", "energy_meV_per_magnetic_atom": -14.6}, {"order": "spins opposed in none of the Cu–Cu pairs at 4.22 Å and half at 7.45 Å", "energy_meV_per_magnetic_atom": -13.1}, {"order": "parallel spins", "energy_meV_per_magnetic_atom": 0}]}, "structure": {"cell": {"a": 7.418, "c": 4.234}, "sites": [["Tl", "2e", 0, 0.5, 0.5], ["Cu", "1a", 0, 0, 0], ["Br", "4j", 0.2309, 0.2309, 0]], "relaxed_in": "r²SCAN+rVV10", "starting_structure": "a calculated one, made by putting other elements into a structure from the Materials Project or the Crystallography Open Database and relaxing it with the learned potential PET-OMat"}, "ground_state": {"method": "r²SCAN+rVV10", "program": "dft", "energy_above_hull_meV_per_atom": 39}, "notes_on_the_results": {"notes": ["By their coarse meshes of k-points, the list's energies can be several meV off.", "Spins are opposed in all of the Cu–Cu pairs at 4.23 Å. The spins form alternating (111) layers, 3.3 Å apart.", "This is the lowest state found from seven collinear starts. The list's distances and energies, per Cu, are from rougher runs with fewer k-points, on the structure relaxed from parallel spins. With the two compared states relaxed and with the full k-points, this state lies 27 meV per Cu below parallel spins. The list leaves out further states, from −1.8 up.", "By our own fit to the orders' energies, the couplings compete. So a non-collinear order, which this search leaves out, may be lower."]}}